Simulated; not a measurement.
{"material": "amorphous Tm₀.₆B₀.₄O₁.₅ on Si", "family": "amorphous insulators on silicon, germanium and other cubic channels", "design": {"channel": "Si", "host": "Tm", "guest": "B", "share": 0.4, "nitrogen": 0}, "what": "one periodic stack of amorphous Tm₀.₆B₀.₄O₁.₅ and Si(001), with two interfaces", "formula": "Tm29B19O88Si88", "method": "A stack is periodic, with two abrupt interfaces on Si(001), and has no native oxide, interlayer, hydrogen or fixed charge. The insulator has just enough extra anions to take the electrons of the faces' cut bonds. The insulator was melted and quenched between the faces by the learned potential PET-MAD, with every mass set to 25 u, under restraints that keep the channel whole, its back bonds free of anions, the anions apart and the film unpolarised. Then r²SCAN relaxed it for up to about eight steps at one k-point, with the channel's inner planes held, and lined up the two sides by the potentials at their atoms. The insulator's edges are medians over 6 cells of the glass alone, which PET-MAD quenched and r²SCAN relaxed. They are from PBE0 with 1/ε∞ of exact exchange, in one snapshot of PET-MAD's zero-point and 300 K vibrations. The channel's edges are HSE06's at r²SCAN's lattice, with the valence edge raised as spin–orbit coupling raises r²SCAN's. The code is our DFT code, but for the channel's lattice and spin–orbit shift and the glass's ε∞, which are VASP's.", "check_against_measurements": {"summary": "This method failed its check, against internal photoemission from one group on 12 channels and photoemission from seven groups on silicon. Between channels, a change in the insulator's conduction edge over the channel's valence edge was 0.68 eV off (root mean square), where 0.5 was allowed and predicting no change gives 0.70. A change of insulator was 0.69 eV off for electrons, against 0.64, and 0.87 for holes, against 0.92. Without silica, both were about twice as far off as predicting no change. Against internal photoemission, the conduction edges of insulators other than silica lay 0.5 eV too low on silicon, on average, and 0.5 eV too high on germanium. Barriers for holes were 0.7 eV too high on average, and Al₂O₃'s and HfO₂'s on silicon 0.9 to 2.3 eV too high. Nine of the alloy channels weren't compared, SiGe among them. The channel's gap, which the barrier for electrons subtracts, is unchecked, as are the density, the permittivity and the bonds.", "properties": {}}, "known_limit": "Where our DFT code holds a lanthanide's 4f shell in the core, it uses pslibrary's PAW files with an added f projector. That projector was set by agreement with VASP, so a repeat in VASP isn't wholly independent.", "caveats": ["The potential feels no long-range field, and it sets where the ions near the interface end up, and so the interface's dipole. Melting eight pairs again in r²SCAN moved their mean barriers by up to 0.7 eV, and the standard errors leave that out.", "A stack has a gap if r²SCAN gives it over 0.3 eV at its one k-point. The others are averaged in, and the mean is unsound if they are the majority.", "The learned potential treated Tm as Lu. DFT has Tm with its 4f shell in the core, so the edges leave out any 4f levels.", "By our own rule, a cell is partly crystallised if its cations' strongest Bragg peak is over half a perfect crystal's. Glassy ones have 0.15 to 0.4 of it, and some lie between.", "The hybrid's gaps of these glasses can miss those of real films by about 2 eV either way. Silica's is 9.9 eV against a measured 8.9 (Afanas'ev and Stesmans, 2000)."], "this_stack": {"electron_barrier_ev": 2.337, "hole_barrier_ev": 3.392, "r2scan_gap_at_one_k_point_ev": 1.266}, "mean_of_all_stacks": {"electron_barrier_ev": 2.362, "hole_barrier_ev": 3.362, "percent_with_a_gap": 100.0}, "partly_crystallised": false, "strongest_bragg_peak_of_the_cations": 0.168, "mean_atom_of_the_channel_faces": {"bonds_to_insulator_anions": 2.0, "bonds_to_insulator_cations": 0.0, "bonds_along_the_face": 0.0, "share_with_under_four_bonds": 0.0}, "largest_force_left_ev_angstrom": 0.071, "quench_ps": 14.7, "structure_from_learned_potential": {"lattice_angstrom": [[10.88, 0.0, 0.0], [0.0, 10.88, 0.0], [0.0, 0.0, 30.151]], "sites_fractional": [["Si", 0.9816, 0.9661, 0.4511], ["Si", 0.269, 0.2694, 0.4539], ["Si", 0.9799, 0.4926, 0.4493], ["Si", 0.2738, 0.7738, 0.4503], ["Si", 0.4791, 0.9823, 0.453], ["Si", 0.773, 0.2727, 0.4519], ["Si", 0.4887, 0.4651, 0.453], ["Si", 0.7605, 0.7678, 0.451], ["Si", 0.1293, 0.3801, 0.4085], ["Si", 0.3709, 0.1237, 0.4077], ["Si", 0.1281, 0.8725, 0.4045], ["Si", 0.3827, 0.6214, 0.4102], ["Si", 0.6265, 0.3677, 0.4048], ["Si", 0.875, 0.1188, 0.4095], ["Si", 0.6212, 0.8784, 0.4072], ["Si", 0.8672, 0.6268, 0.4043], ["Si", 0.0018, 0.249, 0.3635], ["Si", 0.2488, 0.0021, 0.3606], ["Si", 0.0, 0.7481, 0.3605], ["Si", 0.2526, 0.5041, 0.3624], ["Si", 0.4984, 0.2443, 0.3611], ["Si", 0.7487, 0.0017, 0.3619], ["Si", 0.5015, 0.7469, 0.3622], ["Si", 0.7463, 0.4982, 0.3601], ["Si", 0.125, 0.125, 0.3157], ["Si", 0.375, 0.375, 0.3157], ["Si", 0.125, 0.625, 0.3157], ["Si", 0.375, 0.875, 0.3157], ["Si", 0.625, 0.125, 0.3157], ["Si", 0.875, 0.375, 0.3157], ["Si", 0.625, 0.625, 0.3157], ["Si", 0.875, 0.875, 0.3157], ["Si", 0.0, 0.0, 0.2706], ["Si", 0.25, 0.25, 0.2706], ["Si", 0.0, 0.5, 0.2706], ["Si", 0.25, 0.75, 0.2706], ["Si", 0.5, 0.0, 0.2706], ["Si", 0.75, 0.25, 0.2706], ["Si", 0.5, 0.5, 0.2706], ["Si", 0.75, 0.75, 0.2706], ["Si", 0.125, 0.375, 0.2255], ["Si", 0.375, 0.125, 0.2255], ["Si", 0.125, 0.875, 0.2255], ["Si", 0.375, 0.625, 0.2255], ["Si", 0.625, 0.375, 0.2255], ["Si", 0.875, 0.125, 0.2255], ["Si", 0.625, 0.875, 0.2255], ["Si", 0.875, 0.625, 0.2255], ["Si", 0.0, 0.25, 0.1804], ["Si", 0.25, 0.0, 0.1804], ["Si", 0.0, 0.75, 0.1804], ["Si", 0.25, 0.5, 0.1804], ["Si", 0.5, 0.25, 0.1804], ["Si", 0.75, 0.0, 0.1804], ["Si", 0.5, 0.75, 0.1804], ["Si", 0.75, 0.5, 0.1804], ["Si", 0.125, 0.125, 0.1353], ["Si", 0.375, 0.375, 0.1353], ["Si", 0.125, 0.625, 0.1353], ["Si", 0.375, 0.875, 0.1353], ["Si", 0.625, 0.125, 0.1353], ["Si", 0.875, 0.375, 0.1353], ["Si", 0.625, 0.625, 0.1353], ["Si", 0.875, 0.875, 0.1353], ["Si", 0.9977, 0.0024, 0.0878], ["Si", 0.246, 0.2532, 0.0907], ["Si", 0.998, 0.4998, 0.0905], ["Si", 0.2461, 0.7516, 0.09], ["Si", 0.5014, 0.9992, 0.0932], ["Si", 0.7462, 0.255, 0.0896], ["Si", 0.4981, 0.5006, 0.0873], ["Si", 0.7515, 0.7486, 0.09], ["Si", 0.1221, 0.3761, 0.0444], ["Si", 0.3734, 0.1225, 0.0507], ["Si", 0.1157, 0.8675, 0.0426], ["Si", 0.3702, 0.6299, 0.0436], ["Si", 0.6193, 0.3711, 0.0404], ["Si", 0.8727, 0.135, 0.0436], ["Si", 0.6272, 0.8796, 0.0481], ["Si", 0.8726, 0.6212, 0.0445], ["Si", 0.9771, 0.2774, 0.9959], ["Si", 0.2663, 0.9818, 0.0066], ["Si", 0.0134, 0.718, 0.9957], ["Si", 0.2282, 0.5181, 0.9997], ["Si", 0.5106, 0.2131, 0.0003], ["Si", 0.7338, 0.0196, 0.0021], ["Si", 0.479, 0.7829, 0.0043], ["Si", 0.7647, 0.4824, 0.9981], ["Tm", 0.8342, 0.5295, 0.8946], ["B", 0.38, 0.0126, 0.5842], ["O", 0.8731, 0.5398, 0.7564], ["O", 0.7228, 0.7207, 0.5007], ["O", 0.09, 0.849, 0.6469], ["O", 0.9973, 0.4431, 0.6031], ["B", 0.4069, 0.9192, 0.6962], ["Tm", 0.144, 0.9518, 0.739], ["O", 0.4296, 0.3417, 0.8269], ["O", 0.5481, 0.7371, 0.9613], ["O", 0.4789, 0.5139, 0.6047], ["O", 0.0332, 0.6369, 0.6505], ["O", 0.2826, 0.6197, 0.8589], ["O", 0.5641, 0.4893, 0.498], ["Tm", 0.3863, 0.2108, 0.7136], ["O", 0.1337, 0.9242, 0.9005], ["B", 0.0392, 0.3237, 0.6042], ["Tm", 0.4721, 0.0324, 0.9226], ["O", 0.724, 0.538, 0.9516], ["O", 0.1186, 0.0466, 0.8057], ["O", 0.1902, 0.1488, 0.7269], ["B", 0.3899, 0.4004, 0.7895], ["Tm", 0.6179, 0.601, 0.5491], ["O", 0.4281, 0.9081, 0.6068], ["O", 0.2159, 0.0536, 0.9606], ["O", 0.5107, 0.852, 0.6766], ["O", 0.4074, 0.0382, 0.6867], ["O", 0.5619, 0.1406, 0.8759], ["O", 0.5778, 0.6428, 0.732], ["O", 0.8191, 0.681, 0.7006], ["O", 0.4366, 0.1205, 0.5821], ["O", 0.8739, 0.3813, 0.984], ["O", 0.8801, 0.2185, 0.7586], ["O", 0.9572, 0.7493, 0.948], ["B", 0.9699, 0.2351, 0.9003], ["O", 0.5252, 0.3336, 0.6885], ["B", 0.1104, 0.4433, 0.7573], ["O", 0.2707, 0.599, 0.5956], ["O", 0.544, 0.1646, 0.7607], ["O", 0.9568, 0.1204, 0.8832], ["Tm", 0.5864, 0.1728, 0.5422], ["O", 0.2038, 0.7275, 0.4942], ["Tm", 0.921, 0.7169, 0.5304], ["O", 0.9377, 0.3434, 0.8808], ["Tm", 0.9298, 0.911, 0.9114], ["O", 0.1577, 0.8055, 0.7913], ["O", 0.8346, 0.8027, 0.6015], ["Tm", 0.1441, 0.4932, 0.8473], ["B", 0.8924, 0.9674, 0.715], ["O", 0.8862, 0.8502, 0.4673], ["O", 0.2822, 0.0835, 0.8886], ["O", 0.0891, 0.7496, 0.7151], ["O", 0.417, 0.8766, 0.8881], ["O", 0.27, 0.9805, 0.5645], ["Tm", 0.8794, 0.3933, 0.5399], ["O", 0.1163, 0.2895, 0.6376], ["O", 0.0103, 0.9931, 0.5963], ["B", 0.068, 0.7426, 0.6713], ["B", 0.5268, 0.8873, 0.6333], ["B", 0.7654, 0.2459, 0.6153], ["O", 0.0028, 0.251, 0.5692], ["O", 0.751, 0.7393, 0.7981], ["B", 0.3946, 0.5916, 0.5869], ["O", 0.7348, 0.1037, 0.8333], ["O", 0.3248, 0.563, 0.6889], ["Tm", 0.2659, 0.7765, 0.556], ["Tm", 0.5131, 0.5264, 0.6777], ["O", 0.8186, 0.2163, 0.6562], ["Tm", 0.9878, 0.707, 0.7794], ["B", 0.8142, 0.5643, 0.7172], ["Tm", 0.2466, 0.269, 0.9319], ["O", 0.8912, 0.8654, 0.8407], ["O", 0.6603, 0.9528, 0.8887], ["B", 0.205, 0.0141, 0.9153], ["O", 0.6785, 0.385, 0.772], ["Tm", 0.921, 0.061, 0.8109], ["O", 0.9653, 0.5714, 0.8394], ["B", 0.0539, 0.8776, 0.6039], ["Tm", 0.5763, 0.7657, 0.896], ["Tm", 0.2376, 0.202, 0.8113], ["Tm", 0.849, 0.5691, 0.6321], ["Tm", 0.1243, 0.1057, 0.5446], ["O", 0.8846, 0.3758, 0.4627], ["O", 0.0689, 0.793, 0.5707], ["O", 0.1462, 0.5561, 0.7742], ["O", 0.0317, 0.2416, 0.9448], ["Tm", 0.299, 0.6749, 0.7507], ["O", 0.6112, 0.1026, 0.9831], ["O", 0.0926, 0.4207, 0.7136], ["O", 0.1236, 0.6189, 0.9859], ["O", 0.3777, 0.876, 0.4689], ["Tm", 0.2771, 0.9002, 0.8373], ["O", 0.4389, 0.6808, 0.557], ["B", 0.658, 0.0598, 0.8656], ["O", 0.3209, 0.8579, 0.7192], ["O", 0.0784, 0.3586, 0.7903], ["Tm", 0.6971, 0.2768, 0.7162], ["O", 0.6653, 0.6731, 0.621], ["O", 0.3932, 0.7488, 0.809], ["O", 0.8164, 0.972, 0.9623], ["O", 0.9917, 0.5483, 0.4998], ["O", 0.7196, 0.4404, 0.849], ["O", 0.2124, 0.2168, 0.4987], ["O", 0.7535, 0.3591, 0.5973], ["O", 0.6458, 0.893, 0.6164], ["Tm", 0.6687, 0.8132, 0.7343], ["O", 0.2696, 0.4448, 0.9564], ["Tm", 0.0297, 0.2299, 0.7041], ["B", 0.3905, 0.6588, 0.8419], ["O", 0.4203, 0.5169, 0.7788], ["Tm", 0.8737, 0.3905, 0.8027], ["O", 0.734, 0.2575, 0.504], ["O", 0.2002, 0.3159, 0.8684], ["O", 0.4308, 0.222, 0.9546], ["O", 0.3132, 0.3339, 0.7626], ["O", 0.5623, 0.9448, 0.7679], ["Tm", 0.6076, 0.2743, 0.8265], ["B", 0.7999, 0.7764, 0.8384], ["B", 0.7159, 0.7843, 0.6134], ["O", 0.7663, 0.7167, 0.8765], ["O", 0.7668, 0.4709, 0.69], ["O", 0.7262, 0.1408, 0.5919], ["O", 0.5463, 0.0443, 0.4951], ["O", 0.9771, 0.0344, 0.6915], ["O", 0.7805, 0.9483, 0.6956], ["O", 0.5062, 0.6204, 0.8567], ["O", 0.3824, 0.3639, 0.4665], ["B", 0.4976, 0.0471, 0.7752], ["O", 0.3836, 0.8987, 0.987], ["O", 0.0327, 0.0115, 0.4976], ["Tm", 0.6098, 0.5655, 0.7974], ["Tm", 0.1735, 0.4992, 0.6504], ["Tm", 0.8378, 0.0125, 0.6299], ["O", 0.8174, 0.5718, 0.5608], ["O", 0.3798, 0.0505, 0.7945], ["O", 0.9264, 0.9201, 0.7554]]}, "structure_after_r2scan": {"lattice_angstrom": [[10.88, 0.0, 0.0], [0.0, 10.88, 0.0], [0.0, 0.0, 30.151]], "sites_fractional": [["Si", 0.9884, 0.9719, 0.4488], ["Si", 0.2761, 0.2732, 0.4538], ["Si", 0.986, 0.4858, 0.4471], ["Si", 0.2683, 0.7739, 0.449], ["Si", 0.4763, 0.9802, 0.4551], ["Si", 0.7754, 0.2722, 0.4509], ["Si", 0.4958, 0.4685, 0.4531], ["Si", 0.7698, 0.7706, 0.4504], ["Si", 0.1344, 0.3774, 0.4071], ["Si", 0.3733, 0.1233, 0.4086], ["Si", 0.1306, 0.8759, 0.4023], ["Si", 0.3835, 0.6222, 0.4111], ["Si", 0.629, 0.369, 0.4045], ["Si", 0.8756, 0.1196, 0.4084], ["Si", 0.6219, 0.8784, 0.409], ["Si", 0.872, 0.6262, 0.4044], ["Si", 0.0027, 0.2493, 0.3627], ["Si", 0.2525, 0.0049, 0.3598], ["Si", 0.0012, 0.749, 0.3598], ["Si", 0.2548, 0.5052, 0.3619], ["Si", 0.4995, 0.2447, 0.3612], ["Si", 0.7477, 0.001, 0.3618], ["Si", 0.5022, 0.748, 0.3626], ["Si", 0.7486, 0.4992, 0.3599], ["Si", 0.125, 0.125, 0.3157], ["Si", 0.375, 0.375, 0.3157], ["Si", 0.125, 0.625, 0.3157], ["Si", 0.375, 0.875, 0.3157], ["Si", 0.625, 0.125, 0.3157], ["Si", 0.875, 0.375, 0.3157], ["Si", 0.625, 0.625, 0.3157], ["Si", 0.875, 0.875, 0.3157], ["Si", 0.0, 0.0, 0.2706], ["Si", 0.25, 0.25, 0.2706], ["Si", 0.0, 0.5, 0.2706], ["Si", 0.25, 0.75, 0.2706], ["Si", 0.5, 0.0, 0.2706], ["Si", 0.75, 0.25, 0.2706], ["Si", 0.5, 0.5, 0.2706], ["Si", 0.75, 0.75, 0.2706], ["Si", 0.125, 0.375, 0.2255], ["Si", 0.375, 0.125, 0.2255], ["Si", 0.125, 0.875, 0.2255], ["Si", 0.375, 0.625, 0.2255], ["Si", 0.625, 0.375, 0.2255], ["Si", 0.875, 0.125, 0.2255], ["Si", 0.625, 0.875, 0.2255], ["Si", 0.875, 0.625, 0.2255], ["Si", 0.0, 0.25, 0.1804], ["Si", 0.25, 0.0, 0.1804], ["Si", 0.0, 0.75, 0.1804], ["Si", 0.25, 0.5, 0.1804], ["Si", 0.5, 0.25, 0.1804], ["Si", 0.75, 0.0, 0.1804], ["Si", 0.5, 0.75, 0.1804], ["Si", 0.75, 0.5, 0.1804], ["Si", 0.125, 0.125, 0.1353], ["Si", 0.375, 0.375, 0.1353], ["Si", 0.125, 0.625, 0.1353], ["Si", 0.375, 0.875, 0.1353], ["Si", 0.625, 0.125, 0.1353], ["Si", 0.875, 0.375, 0.1353], ["Si", 0.625, 0.625, 0.1353], ["Si", 0.875, 0.875, 0.1353], ["Si", 0.9973, 0.0035, 0.0876], ["Si", 0.2455, 0.2531, 0.0906], ["Si", 0.9979, 0.4994, 0.0903], ["Si", 0.2478, 0.7501, 0.0896], ["Si", 0.4999, 0.0006, 0.0932], ["Si", 0.7464, 0.2551, 0.0892], ["Si", 0.4986, 0.5012, 0.0872], ["Si", 0.7503, 0.7495, 0.0903], ["Si", 0.122, 0.3746, 0.0436], ["Si", 0.3718, 0.1237, 0.0498], ["Si", 0.1167, 0.8686, 0.0429], ["Si", 0.3723, 0.6292, 0.0421], ["Si", 0.621, 0.3731, 0.0397], ["Si", 0.8714, 0.1353, 0.0424], ["Si", 0.6254, 0.8803, 0.0486], ["Si", 0.8719, 0.6227, 0.045], ["Si", 0.9736, 0.2804, 0.9953], ["Si", 0.266, 0.9819, 0.0056], ["Si", 0.0153, 0.7185, 0.9975], ["Si", 0.2283, 0.5169, 0.999], ["Si", 0.51, 0.2156, 0.0005], ["Si", 0.7307, 0.0179, 0.0019], ["Si", 0.4801, 0.7858, 0.0034], ["Si", 0.7655, 0.4877, 0.9972], ["Tm", 0.8521, 0.5215, 0.8979], ["B", 0.3873, 0.0201, 0.5844], ["O", 0.8973, 0.5414, 0.7609], ["O", 0.7408, 0.7226, 0.5006], ["O", 0.116, 0.86, 0.642], ["O", 0.0093, 0.4484, 0.6042], ["B", 0.4289, 0.9284, 0.6937], ["Tm", 0.1685, 0.9623, 0.7363], ["O", 0.4457, 0.3488, 0.8268], ["O", 0.5536, 0.748, 0.9603], ["O", 0.4914, 0.5207, 0.5998], ["O", 0.0628, 0.6471, 0.6483], ["O", 0.3029, 0.6518, 0.8562], ["O", 0.5745, 0.4957, 0.4974], ["Tm", 0.4079, 0.2234, 0.7105], ["O", 0.1445, 0.9169, 0.8979], ["B", 0.0524, 0.3297, 0.604], ["Tm", 0.4729, 0.0406, 0.923], ["O", 0.7255, 0.5483, 0.9513], ["O", 0.1339, 0.0556, 0.8028], ["O", 0.2117, 0.1583, 0.7243], ["B", 0.4086, 0.4075, 0.7888], ["Tm", 0.6359, 0.6066, 0.5486], ["O", 0.4426, 0.9154, 0.6043], ["O", 0.2159, 0.0516, 0.959], ["O", 0.5295, 0.8586, 0.6738], ["O", 0.4319, 0.048, 0.6852], ["O", 0.5919, 0.1275, 0.8779], ["O", 0.5987, 0.6462, 0.7299], ["O", 0.8526, 0.6862, 0.7062], ["O", 0.4388, 0.1307, 0.584], ["O", 0.8766, 0.389, 0.9799], ["O", 0.9043, 0.2208, 0.7575], ["O", 0.9603, 0.7504, 0.9499], ["B", 0.9673, 0.2178, 0.901], ["O", 0.5506, 0.3469, 0.6872], ["B", 0.13, 0.453, 0.755], ["O", 0.285, 0.6088, 0.5912], ["O", 0.5563, 0.1735, 0.7601], ["O", 0.964, 0.1007, 0.8854], ["Tm", 0.5877, 0.1819, 0.5424], ["O", 0.1892, 0.731, 0.4921], ["Tm", 0.9524, 0.7096, 0.5222], ["O", 0.9274, 0.3188, 0.8796], ["Tm", 0.9212, 0.9011, 0.909], ["O", 0.1802, 0.8136, 0.7873], ["O", 0.8542, 0.7996, 0.6146], ["Tm", 0.1758, 0.5064, 0.8451], ["B", 0.9094, 0.9743, 0.7129], ["O", 0.8969, 0.8532, 0.4651], ["O", 0.2892, 0.0817, 0.888], ["O", 0.1126, 0.7662, 0.7114], ["O", 0.4503, 0.8858, 0.8849], ["O", 0.2776, 0.9871, 0.5647], ["Tm", 0.8872, 0.3953, 0.5398], ["O", 0.1355, 0.295, 0.6355], ["O", 0.0148, 0.9952, 0.5926], ["B", 0.0956, 0.7557, 0.6674], ["B", 0.542, 0.8913, 0.6301], ["B", 0.7692, 0.2483, 0.6135], ["O", 0.0109, 0.2575, 0.5693], ["O", 0.7608, 0.74, 0.7986], ["B", 0.4085, 0.6001, 0.5821], ["O", 0.7553, 0.1174, 0.8291], ["O", 0.348, 0.5709, 0.6856], ["Tm", 0.2795, 0.7862, 0.551], ["Tm", 0.5381, 0.5391, 0.673], ["O", 0.8279, 0.2215, 0.6537], ["Tm", 0.0065, 0.7215, 0.7731], ["B", 0.8464, 0.566, 0.7203], ["Tm", 0.243, 0.2687, 0.9313], ["O", 0.9233, 0.8509, 0.8345], ["O", 0.7154, 0.9436, 0.8779], ["B", 0.2088, 0.0099, 0.9137], ["O", 0.701, 0.3838, 0.7741], ["Tm", 0.9393, 0.0556, 0.8096], ["O", 0.9904, 0.5517, 0.8457], ["B", 0.066, 0.8827, 0.6003], ["Tm", 0.6057, 0.7699, 0.896], ["Tm", 0.2541, 0.209, 0.8093], ["Tm", 0.8761, 0.586, 0.633], ["Tm", 0.1304, 0.1114, 0.5442], ["O", 0.8868, 0.3749, 0.4616], ["O", 0.0789, 0.7969, 0.5675], ["O", 0.1645, 0.5669, 0.7718], ["O", 0.0291, 0.2364, 0.945], ["Tm", 0.321, 0.6837, 0.7478], ["O", 0.6086, 0.1033, 0.9828], ["O", 0.1147, 0.4305, 0.711], ["O", 0.1232, 0.6183, 0.987], ["O", 0.3713, 0.8742, 0.4717], ["Tm", 0.2951, 0.8979, 0.8375], ["O", 0.4537, 0.6893, 0.5525], ["B", 0.6897, 0.0571, 0.8619], ["O", 0.3415, 0.8667, 0.7159], ["O", 0.1017, 0.3661, 0.7875], ["Tm", 0.7196, 0.283, 0.7165], ["O", 0.6796, 0.6704, 0.6251], ["O", 0.4216, 0.7604, 0.8041], ["O", 0.8041, 0.9625, 0.961], ["O", 0.009, 0.5339, 0.4981], ["O", 0.7328, 0.4481, 0.8503], ["O", 0.2199, 0.2257, 0.4994], ["O", 0.7549, 0.36, 0.5943], ["O", 0.66, 0.8893, 0.6125], ["Tm", 0.6871, 0.8183, 0.7345], ["O", 0.2639, 0.448, 0.9537], ["Tm", 0.0488, 0.2379, 0.7036], ["B", 0.4156, 0.6767, 0.8387], ["O", 0.4358, 0.5257, 0.7794], ["Tm", 0.8968, 0.3875, 0.8057], ["O", 0.7389, 0.2552, 0.5031], ["O", 0.2119, 0.3223, 0.8671], ["O", 0.4305, 0.2286, 0.9544], ["O", 0.3345, 0.3406, 0.7612], ["O", 0.5804, 0.9546, 0.7653], ["Tm", 0.6242, 0.2785, 0.8295], ["B", 0.8233, 0.7715, 0.8367], ["B", 0.7322, 0.7827, 0.6184], ["O", 0.7981, 0.7162, 0.8768], ["O", 0.8042, 0.4753, 0.6915], ["O", 0.7279, 0.1414, 0.5916], ["O", 0.5386, 0.0462, 0.4975], ["O", 0.9937, 0.041, 0.6893], ["O", 0.7949, 0.9563, 0.6952], ["O", 0.527, 0.6325, 0.8549], ["O", 0.3903, 0.3668, 0.467], ["B", 0.5124, 0.0546, 0.7739], ["O", 0.3832, 0.8996, 0.9855], ["O", 0.042, 0.0205, 0.4946], ["Tm", 0.6304, 0.5679, 0.7966], ["Tm", 0.1966, 0.5043, 0.6474], ["Tm", 0.8475, 0.0166, 0.629], ["O", 0.8391, 0.581, 0.5605], ["O", 0.3954, 0.0546, 0.7941], ["O", 0.9442, 0.9235, 0.7527]]}, "definitions": "The barrier for holes is the channel's valence edge less the insulator's, and that for electrons is the insulator's conduction edge less the channel's. By our own rule, the glass's valence edge passes over one filled level for every 20 anions, which in oxides usually puts it 0.2 to 0.7 eV under the highest, and with nitrogen can put it further. Its conduction edge passes over up to as many empty levels that are spread over fewer than ten atoms.", "run_times": ["r²SCAN and HSE06 on the channel's crystal in our DFT code (8 atoms): 26 s on 16 vCPUs (Intel Xeon).", "melt, quench and vibrations of the glass with PET-MAD, 6 runs (110 atoms): 1,004 to 1,323 s each on 4 vCPUs (Intel Xeon).", "r²SCAN relaxation of the glass in our DFT code, 6 runs (110 atoms): 260 to 825 s each on 16 vCPUs (AMD EPYC, Intel Xeon).", "levels of the glass in our DFT code, once with HSE06 and twice with dielectric-dependent PBE0, 6 runs (110 atoms): 285 to 583 s each on 16 vCPUs (AMD EPYC, Intel Xeon).", "melt and quench of the insulator on the channel with PET-MAD, 10 runs (224 atoms): 722 to 1,445 s each on 16 vCPUs (AMD EPYC, Intel Xeon).", "r²SCAN relaxation of the stack in our DFT code, 10 runs (224 atoms): 146 to 671 s each on 16 vCPUs (Intel Xeon)."]}